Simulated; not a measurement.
{"formula": "Li4MnH6", "space_group": "Im-3m", "property": "altermagnetism and spin splitting", "method": {"name": "r²SCAN", "program": "dft", "known_error": "Its classing of a given order agreed with a second analysis for all 137 antiferromagnets in our tests, so it is as sure as the calculated order and structure."}, "notes": ["These values belong to the calculated collinear order, which may well not be the real one, and another order would have others.", "In the calculated order, spins are opposed in half of the Mn–Mn pairs at 5.06 Å and in 2/3 at 5.84 Å. The real crystal's pattern can be another.", "The remaining notes are on the crystal's structure and ground state.", "r²SCAN can choose the wrong magnetic order, or give one to a crystal that really has none."], "caution": "The crystal's structure or ground state is in some doubt; see the notes after the results.", "values": {"is_altermagnet": false, "largest_spin_moment_within_a_sphere_μB": 0.76}, "structure": {"cell": {"a": 5.844}, "sites": [["Li", "8c", 0.25, 0.25, 0.25], ["Mn", "2a", 0, 0, 0], ["H", "12e", 0.283, 0, 0]], "relaxed_in": "r²SCAN", "starting_structure": "a calculated one, made by putting other elements into a structure from the Materials Project or the Crystallography Open Database and relaxing it with the learned potential PET-OMat"}, "ground_state": {"method": "r²SCAN", "program": "dft", "energy_above_hull_meV_per_atom": 43, "magnetic_order": "antiferromagnetic", "kind_of_order_is_decided_in_this_method": false}, "notes_on_the_results": {"notes": ["It isn't an altermagnet, since a translation takes one spin's atoms to the other's, which makes the two spins' bands the same at every k-point. None of the orders that were searched is one.", "The remaining notes are on the crystal's structure and ground state.", "The magnetic order is undecided, since the lowest states are too close to rank with confidence.", "The gap depends on the order: in r²SCAN and on the same k-points, another state, with a net moment of 1.0 μB per formula unit, has a gap that is 0.11 eV narrower.", "In its magnetic order, a distortion strains the crystal by up to 1.3% and shifts atoms by up to 0.04 Å, which is averaged out in the structure that is given.", "Without a U, the gap in r²SCAN of a compound with moments on an open d shell can be several times too narrow."]}}